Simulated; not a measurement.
{"formula": "SnO2", "space_group": "Pa-3", "property": "point defect", "of": {"defect": "F on O's site"}, "method": {"name": "r²SCAN supercell at one k-point, searched from several starting structures in PBEsol, corrected for its size, and set against HSE06's band edges", "program": "VASP 6.6.1, with our DFT code for the band edges and the permittivity, and pydefect 0.10.1 for the correction"}, "notes": ["Charges from +1 to −1 were calculated, in a supercell of 96 atoms whose images lie 10.2 Å apart. There, at one mean-value k-point, away from Γ, VASP relaxed nine defect structures with PBEsol, and then, with r²SCAN, the best at each charge that the defect held. A relaxation stops, often at its first step in the second functional, once it is predicted to gain under 4 meV more in the first or 8 meV in the second, and that gain is counted. One that runs out of steps may have up to 50 meV left. The size correction (after Kumagai and Oba) uses a static permittivity of 21.", "The remaining notes are on the crystal's structure and ground state.", "The gap of an oxide of Zn, Cd, In or tetravalent Sn in r²SCAN is often half the real one."], "caution": "Some of these results are doubtful; see the notes after them.", "structure": {"cell": {"a": 5.101}, "sites": [["Sn", "4a", 0, 0, 0], ["O", "8c", 0.3397, 0.3397, 0.3397]], "relaxed_in": "r²SCAN", "starting_structure": "a calculated one from the Materials Project"}, "values": {"host_band_gap_eV": 2.57, "stable_charges": [1, 0], "transition_levels": [{"charges": "+1/0", "above_valence_band_eV": 2.56, "below_conduction_band_eV": 0.01, "kind": "shallow donor"}], "formation_energy_with_fermi_level_at_valence_band_top_eV": {"+1": -2.63, "0": -0.07}, "formation_energy_with_fermi_level_in_mid_gap_eV": -1.34, "growth_for_these_energies": {"favours_the_defect": "most", "chemical_potentials_from_elements_at_0_K_eV": {"F": -3.38, "O": -2.43}, "in_equilibrium_with": ["solid Sn₇F₁₆ (structure by analogy)", "solid Sn₄OF₆ from the Materials Project"]}}, "ground_state": {"method": "r²SCAN", "program": "our DFT code", "energy_above_hull_meV_per_atom": 99, "magnetic_order": "none"}, "notes_on_the_results": {"notes": ["Aligned by the mean electrostatic potential, HSE06's valence-band top lies 0.85 eV below r²SCAN's, and its conduction-band bottom 0.09 eV above r²SCAN's, whose gap is 1.62 eV with the supercell's settings. These values leave out spin–orbit coupling, which hardly changes the ground state's gap. Unless it is said below, a deep level stays put while those edges move, so its depth changes by that edge's shift.", "The level (+1/0) is shallow: no deeper state of its electron was found by a search that began in PBEsol, and a hydrogen-like model with a calculated band mass of 0.18 free-electron masses binds it by under 0.01 eV.", "At a charge of +1, it has 3 Sn at 2.22 Å and 6 O at 2.64 to 2.67 Å, where O had 3 Sn at 2.08 Å and 6 O at 2.71 Å.", "At a charge of −1 the extra electrons spread widely from each of the search's usual starting structures that settled in PBEsol, whose conduction band lies too low. So three distorted starting structures were relaxed again at a k-point where that band lies 1.59 eV higher. None gave a settled structure with those electrons localised in the gap. A DX centre isn't ruled out.", "F₂ and O₂ are taken as no richer than at 1000 K and 1 bar, and all else is at 0 K. When neutral it costs about nothing, so it mixes freely with the host.", "Only the nearest neighbours are listed, so longer bonds may be left out. HSE06 often makes so wide a gap too narrow, by a few tenths of an eV or, in the widest, by over 2 eV, so levels may lie further from one edge or both than is given, and one just inside the true gap may be missed. The edges' error also passes into the formation energies of charged states, and of those with a shallow or localised carrier.", "The remaining notes are on the crystal's structure and ground state.", "The crystal lies 99 meV per atom above another structure of this formula, one from the Materials Project in space group P4_2/mnm."], "on_the_method": {"known_error": "Twenty donors' levels were 0.15 eV from measured ones on average, but the seven deeper than 0.1 eV were 0.4 off and the worst 1.4; formation energies were 0.5 eV off for Schottky and Frenkel pairs, nearly all in halides, and a like calculation of neutral oxygen vacancies was 0.8 eV off."}}, "run_times": {"this_property": ["Our DFT code, r²SCAN single point (12 atoms, 5×5×5 k-mesh): 7 s on 4 vCPUs (Intel Xeon).", "Our DFT code, HSE06 single point with band energies (12 atoms, 5×5×5 k-mesh, bands at 1 k-point): 22 s on 16 vCPUs (Intel Xeon).", "Our DFT code, r²SCAN single point with band energies (12 atoms, 128 k-points, bands at 4 k-points): 6 s on 4 vCPUs (Intel Xeon).", "Our DFT code, r²SCAN DFPT Γ-point phonons, permittivity and Born charges with their ground state (12 atoms, 108 k-points, further k-points of its own for the field's response): 27 s on 16 vCPUs (AMD EPYC).", "pydefect, finite-size charge corrections, 8 runs: 2 to 3 s each on 4 vCPUs, summing to 17 s.", "Its runs, timed or not, include those on the perfect crystal, and any on an element, but not those behind its hull of competing phases."]}}